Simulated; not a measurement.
{"formula": "CaGeO3", "space_group": "P-1", "property": "point defect", "of": {"defect": "La on Ca's site", "site": ["Ca", "2i", 0.2436, 0.2746, 0.4924]}, "method": {"name": "HSE06 supercell at one k-point, with the atoms held where r²SCAN left them after a search in PBEsol, and corrected for its size", "program": "VASP 6.6.1, with our DFT code for the band gap and the permittivities, and pydefect 0.10.1 for the correction"}, "notes": ["This La has its usual valence at a charge of +1, so at −1 the last electrons may be trapped on the host's atoms beside it. Only the nearest neighbours are listed, so longer bonds may be left out.", "The remaining notes are on the crystal's structure and ground state.", "A crystal with this formula and space group has been made, but this one began from another, predicted structure, and needn't have the same arrangement of atoms.", "The gap in r²SCAN is typically 20 to 30% too narrow, by our tests."], "caution": "Some of these results are doubtful; see the notes after them.", "structure": {"cell": {"a": 6.835, "b": 6.846, "c": 9.399, "alpha": 84.84, "beta": 70.65, "gamma": 77.32}, "sites": [["Ca", "2i", 0.0652, 0.4325, 0.1678], ["Ca", "2i", 0.2436, 0.2746, 0.4924], ["Ca", "2i", 0.2821, 0.8932, 0.8681], ["Ge", "2i", 0.1505, 0.9091, 0.2162], ["Ge", "2i", 0.2781, 0.7748, 0.4965], ["Ge", "2i", 0.4786, 0.4427, 0.8093], ["O", "2i", 0.0288, 0.2451, 0.7408], ["O", "2i", 0.0905, 0.1015, 0.0964], ["O", "2i", 0.0947, 0.6247, 0.5651], ["O", "2i", 0.1984, 0.9793, 0.3776], ["O", "2i", 0.2246, 0.5455, 0.9171], ["O", "2i", 0.3617, 0.8837, 0.6165], ["O", "2i", 0.3737, 0.3717, 0.2286], ["O", "2i", 0.4096, 0.7788, 0.104], ["O", "2i", 0.4803, 0.358, 0.634]], "relaxed_in": "r²SCAN", "starting_structure": "a calculated one from the Alexandria database"}, "values": {"host_band_gap_eV": 5.22, "stable_charges": null, "transition_levels": [{"charges": "+1/-1", "above_valence_band_eV": null, "below_conduction_band_eV": null}]}, "ground_state": {"method": "r²SCAN", "program": "our DFT code", "energy_above_hull_meV_per_atom": 21, "magnetic_order": "none"}, "notes_on_the_results": {"notes": ["Charges from +1 to −1 were calculated, in a supercell of 90 atoms whose images lie 10.7 Å apart. There, at one mean-value k-point, away from Γ, VASP relaxed 13 defect structures with PBEsol, and then, with r²SCAN, the best at each charge that the defect held. A relaxation stops, often at its first step in the second functional, once it is predicted to gain under 4 meV more in the first or 8 meV in the second, and that gain is counted. One that runs out of steps may have up to 50 meV left. The size correction (after Kumagai and Oba) uses a static permittivity of 8.3 to 14.5 by axis. Of three sites it is on the one that is lowest at a charge of +1, by 0.16 and 0.46 eV in PBEsol. Its other charges were started only there, and on another site its levels may differ.", "VASP then ran HSE06 on three of the defect's structures and on the perfect cell, with the atoms held. Those are the states that were stable in r²SCAN or might become so, with any other spin that lay lowest in PBEsol but that neither of the two could hold, and the hybrid hasn't tested any other charge. The valence-band top is the perfect cell's highest level, moved by r²SCAN's step from its k-point to the true top, and the gap of 5.2 eV is HSE06's by our DFT code.", "The study in r²SCAN has these doubts. At a charge of −1, but for the move of the conduction-band bottom to HSE06's, electrons are bound hardly more deeply than in the perfect crystal, if at all, and may lie on the host. So that charge isn't counted. Whether a charge more negative than +1 is stable isn't known, since that turns on an energy that this method can't give. The hybrid ran only on its structures, so a level beside a charge of −1 isn't settled here either.", "As the Fermi level rises through the gap, the defect's charge seems to go from +1 to −1. (+1/−1) isn't settled, and came out 4.67 eV above the valence-band top and 0.55 eV below the conduction-band bottom. It takes more than one electron at once (negative U), and there the charge 0 lies 0.49 eV higher by a hydrogen-like estimate.", "Counting from the valence-band top, the study from r²SCAN's energies, in the same gap, has (+1/−1) at 4.54 eV. Not all of that study's levels are settled.", "At a charge of +1, it has 8 O at 2.40 to 2.68 Å, where Ca had 8 O at 2.33 to 2.88 Å. At a charge of −1, it has 9 O at 2.41 to 2.70 Å, where Ca had 8 O at 2.33 to 2.88 Å, and one O atom has moved 1.2 Å off its site.", "Where La has a partly filled d or f shell, its levels are less sure, since its structures and spins come from semilocal functionals, and a hybrid too can misplace such a shell. At a charge of −1 the extra electrons spread widely from each of the search's usual starting structures that settled in PBEsol, whose conduction band lies too low. So four distorted starting structures were relaxed again at a k-point where that band lies 0.68 eV higher. The lowest structure that kept those electrons localised was relaxed in r²SCAN at the usual k-point, and kept them there too.", "HSE06 often makes so wide a gap too narrow, by a few tenths of an eV or, in the widest, by over 2 eV, so levels may lie further from one edge or both than is given, and one just inside the true gap may be missed.", "The remaining notes are on the crystal's structure and ground state.", "The crystal lies 21 meV per atom above another structure of this formula, one from the Materials Project in space group I4_1/a."], "on_the_method": {"known_error": "Twenty donors' levels were 0.13 eV from measured ones on average, but the eight deeper than 0.1 eV were 0.3 off and the worst 1.2."}}, "run_times": {"this_property": ["Our DFT code, r²SCAN single point (30 atoms, 24 k-points): 34 s on 4 vCPUs (Intel Xeon).", "Our DFT code, HSE06 single point with band energies (30 atoms, 18 k-points, bands at 3 k-points): 4.2 min on 16 vCPUs (Intel Xeon).", "Our DFT code, r²SCAN single point with band energies (30 atoms, 60 k-points, bands at 4 k-points): 9 s on 16 vCPUs (AMD EPYC).", "Our DFT code, r²SCAN DFPT Γ-point phonons, permittivity and Born charges with their ground state (30 atoms, 24 k-points, further k-points of its own for the field's response): 79 s on 16 vCPUs (AMD EPYC).", "pydefect, finite-size charge corrections, 20 runs: 2 to 4 s each on 4 vCPUs (AMD EPYC), summing to 52 s.", "Its runs, timed or not, include those on the perfect crystal, and the semilocal search for the defect's structures."]}}